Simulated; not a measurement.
{"formula": "CdO", "space_group": "P4_2/mnm", "property": "spin–orbit splittings at the band edges", "method": {"name": "r²SCAN with spin–orbit coupling", "program": "dft", "known_error": "In our tests on 11 semiconductors with no atom heavier than tellurium, r²SCAN's split-off energies were typically 5% under the measured ones (in Carrier and Wei, arXiv:cond-mat/0403409), while its gaps are usually too narrow, and its spin splittings have had only one test against measurement (Sakano et al., arXiv:1205.3005)."}, "notes": ["The bands, and so the gap, were made self-consistent with spin–orbit coupling, with no atom moved.", "The crystal has an inversion, which with time reversal keeps every level twofold, so no band's spins are split.", "The remaining notes are on the crystal's structure and ground state.", "The gap of an oxide of Zn, Cd, In or tetravalent Sn in r²SCAN is often half the real one."], "structure": {"cell": {"a": 6.09, "c": 3.662}, "sites": [["Cd", "4f", 0.1869, 0.1869, 0], ["O", "4g", 0.1794, 0.8206, 0]], "relaxed_in": "r²SCAN", "starting_structure": "a calculated one from the Alexandria database"}, "values": {"r²SCAN_gap_without_the_coupling_eV": 0.17, "r²SCAN_gap_with_the_coupling_eV": 0.16, "valence_top_at": "Γ", "conduction_bottom_at": "Γ", "valence_spin_splitting_meV": 0, "valence_spin_splitting_coefficient_α_eV_Å": 0, "conduction_spin_splitting_meV": 0, "conduction_spin_splitting_coefficient_α_eV_Å": 0}, "measured": ["Measured on CdO (Fm-3m): optical gap 2.5 eV.", "Measured on CdO (Fm-3m): optical gap 2.3 eV (direct)."], "ground_state": {"method": "r²SCAN", "program": "dft", "energy_above_hull_meV_per_atom": 107, "magnetic_order": "none"}, "notes_on_the_results": {"notes": ["Without the coupling, neither edge is a threefold level that lies clear of the other bands, so no split-off energy is given.", "The remaining notes are on the crystal's structure and ground state.", "The crystal lies 107 meV per atom above another structure of this formula, a measured one (COD 9006671) in space group Fm-3m."]}, "run_times": {"this_property": ["r²SCAN+SOC single point with band energies (8 atoms, 128 k-points, with a search for the band edges over many further k-points): 7 s on 16 vCPUs (AMD EPYC)."]}}